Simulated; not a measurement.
{"formula": "K2SiH6", "space_group": "Fm-3m", "property": "electric field gradients and quadrupole couplings", "method": {"name": "r²SCAN", "program": "dft", "known_error": "In our tests on 74 crystals, 83 quadrupole couplings of various elements lay typically 10% from the measured ones, and within 25% four times in five, though small ones can be far off."}, "notes": ["The gradients are for atoms at rest. Vzz is the tensor's principal value of largest size. A coupling is the size of eQVzz/h, for the isotope's tabulated quadrupole moment Q (Stone, IAEA, INDC(NDS)-0833, 2021).", "Our tests had no ²H.", "The remaining notes are on the crystal's structure and ground state.", "The gap in r²SCAN is typically 20 to 30% too narrow, by our tests."], "structure": {"cell": {"a": 7.755}, "sites": [["K", "8c", 0.25, 0.25, 0.25], ["Si", "4a", 0, 0, 0], ["H", "24e", 0.2068, 0, 0]], "relaxed_in": "r²SCAN", "starting_structure": "a calculated one, made by putting other elements into a structure from the Materials Project or the Crystallography Open Database and relaxing it with the learned potential PET-OMat"}, "values": {"sites": {"K": {"Vzz_1e21_V_per_m2": 0.0}, "Si": {"Vzz_1e21_V_per_m2": 0.0}, "H": {"Vzz_1e21_V_per_m2": 0.81, "asymmetry": 0.0, "Vzz_axis": "along ⟨100⟩ (towards a neighbouring Si)", "isotope": "2H", "quadrupole_coupling_size_MHz": 0.056, "highest_NQR_line_MHz": 0.042}}}, "ground_state": {"method": "r²SCAN", "program": "dft", "energy_above_hull_meV_per_atom": 0, "magnetic_order": "none"}, "notes_on_the_results": {"notes": ["Among the atoms of H, Vzz lies along 3 different directions."]}, "run_times": {"this_property": ["r²SCAN single point with electric field gradients (9 atoms, 7×7×7 k-mesh): 4 s on 4 vCPUs (Intel Xeon)."]}}